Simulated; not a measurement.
{"title": "an adsorbed WCl₃ taking Cl from the terrace, and leaving as WCl₄, on W(110) with 6 Cl on the cell's terrace", "sort": "a metal adatom's uptake of a ligand, and its desorption", "process": "chemical etching, by neutral molecules or atoms in a vacuum, with no ions, light or solvent", "equation": "*WCl₃ + *Cl → WCl₄(g)", "notation": "A star marks an atom or group that is bound to the metal, and (g) one molecule in the gas. The adatom is written with every ligand that touches it, whether or not that also touches the terrace.", "surface": "W(110), with one W adatom as *WCl₃, and 6 further Cl on the terrace in each cell (5.3 per nm²). A learned potential relaxed 240 arrangements, and DFT 3 of the lowest that have just those ligands on the adatom, a further Cl near it and a whole terrace. The lowest that kept those ligands and the terrace in DFT began the search for paths. But the energies count from a form that r²SCAN+rVV10 puts about 0.05 eV lower. It came from a later check, which compared the minima that DFT had already met with any new ones that a learned potential proposed and DFT relaxed, with the further Cl at any distance. Another may be lower still.", "series": [{"series": "A metal's adatom takes a ligand from the terrace and desorbs (the element that it takes: Cl; the atoms of that element that it already has: 3; its other ligands, which are O atoms: 0; the atoms of that element on the cell's terrace: 6)", "what_changes": "the metal and its face", "here": "W on W(110)"}, {"series": "A metal's adatom takes a ligand from the terrace and desorbs (the metal and its face: W on W(110); the element that it takes: Cl; its other ligands, which are O atoms: 0; the atoms of that element on the cell's terrace: 6)", "what_changes": "the atoms of that element that it already has", "here": 3}, {"series": "A metal's adatom takes a ligand from the terrace and desorbs (the metal and its face: W on W(110); the element that it takes: Cl; the atoms of that element that it already has: 3; the atoms of that element on the cell's terrace: 6)", "what_changes": "its other ligands, which are O atoms", "here": 0}, {"series": "A metal's adatom takes a ligand from the terrace and desorbs (the metal and its face: W on W(110); the element that it takes: Cl; the atoms of that element that it already has: 3; its other ligands, which are O atoms: 0)", "what_changes": "the atoms of that element on the cell's terrace", "here": 6}], "method": {"slab": "The slab was cut from the bulk crystal, with 4 atomic layers. The lowest 2 are held at the bulk's places. For this record DFT relaxed all but the 32 held atoms of the slab's 74 (W₆₅Cl₉), in a periodic cell of 10.95 by 10.95 Å at 109° (1.13 nm²) that is 25 Å high.", "dft": "Plane-wave PAW DFT, with a cutoff of 510 eV (around which the plane waves fade out), a 3×3 mesh of k-points centred on Γ, Gaussian smearing of 0.2 eV and a dipole correction. Each gas is one molecule in a box, at the same cutoff. Structures were converged on r²SCAN+rVV10's own forces, to 0.03 eV/Å unless a doubt says otherwise, by our optimiser, in which a learned potential only chooses the next point. Each energy is then a single point with a search for lower electronic states, magnetic ones included. The values in rev-vdW-DF2 and RPBE are such single points on r²SCAN+rVV10's structures, and not those methods' own minima or saddles. RPBE has no dispersion term, so can put a state that dispersion binds, as it does a large adsorbed molecule, far too high.", "search": "Paths were searched with the potential PET-MAD (PET-MAD-S 1.6, learned from r²SCAN without spin), with D3(BJ) added. From 8 choices of reacting atoms it relaxed 387 poses with the bonds half made, tried to climb from 22 of them to saddles, and drove the bonds from 40 other starts, and found 48 paths, repeats included. The choices were of these sorts: with Cl pulled along the terrace; with Cl pulled off the terrace. 6 of the lowest paths were then tried in DFT. Each saddle has a negative curvature in DFT, and was followed down on both sides. A lower path, or another reaction altogether, may exist. Beside those counts, a second search from 54 new starts, with another learned potential, offered DFT three further paths. A further search with the first potential set a terrace's Cl down all around the group, and pulled it in from 8 places where it came to rest. That gave no path, or none that looked clearly better, for DFT to follow. Lastly, a learned potential tried 189 hops, turns and uptakes, in search of a lower route, with any minima that the terrace's symmetry or an exchange of like atoms relates taken as one. DFT sized 1 route, by a few steps of relaxation at new minima, and across the proposed modes of new saddles. The record gives the best that DFT then followed, with each saddle converged and followed down on both sides. Not every saddle's vibrations were calculated, and at those without, only a few directions were tested for a second negative curvature.", "zero_point_terms": "They are harmonic, from the vibrations of 9 atoms at and around the reacting bonds, with all the others held.", "warnings": "The optimiser's points go through the program's interface for dynamics, which can warn of a trajectory's energy whenever the search jumps to an unrelated structure. A real change of electronic state at a given structure shows against its single point, and is then listed as a doubt."}, "known_errors": ["This sort of step hasn't been checked against measurements. In a related check of 14 measured bonds of H, O, Cl and I atoms to metals, r²SCAN+rVV10 overbound by a mean 12% (28% in the four with a halogen), where RPBE erred by 5%.", "In 25 such steps whose site and path were searched again, from other seeds and harder, the barrier moved by a mean 0.09 eV (16%). It fell by 0.1 to 0.2 eV in four, and rose by 0.1 to 0.5 eV in six. ", "Energies are electronic ones, extrapolated to no smearing, with no zero-point, thermal or entropy terms and no spin–orbit coupling. They hold for this slab and coverage, and the slab's size wasn't varied for this case.", "The adatom stands for one that a step edge, an ion or earlier etching has supplied, and the cost of making it isn't included. Real metals often etch through a thicker reacted layer, or as dimers and trimers, which weren't calculated."], "doubts": ["The leaving molecule has an open shell, for which semilocal DFT without spin–orbit coupling is less sure. That bears only on the energies to the gas."], "reacting_bonds": {"mechanism_searched": "The adatom binds one more Cl, which may also stay bound to the terrace. The path ends at the adsorbed WCl₄, if that has a minimum, and the desorption is then given only as an energy.", "bonds_to_form": ["W65–Cl69"], "bonds_free_to_break_or_stay": ["W59–Cl69", "W63–Cl69", "W64–Cl69"]}, "outcome": "Three saddles were found on the path. The step's largest rise is from the surface before the step to the products apart. At the path's end the new ligand is on 1 terrace atom.", "values": [{"quantity": "barrier", "definition": "The energy of saddle 3 less that of the surface before the step. It's the path's largest rise from a minimum to a later saddle.", "eV": {"r²SCAN+rVV10": 0.49, "rev-vdW-DF2": 0.52, "RPBE": 0.56}, "agreement": "The slab's 2 methods with dispersion span 0.03 eV, or 6% of r²SCAN+rVV10's value.", "zero_point_term_to_add_eV": {"r²SCAN+rVV10": -0.02}}, {"quantity": "reverse barrier", "definition": "The energy of saddle 3 less that of the path's end. It's the largest such rise on the way back from the path's end, from a minimum that has the new bond, and before any clearly lower one that lacks it.", "eV": {"r²SCAN+rVV10": 0.24, "rev-vdW-DF2": 0.23, "RPBE": 0.26}, "agreement": "The slab's 2 methods with dispersion span 0.01 eV, or 4% of r²SCAN+rVV10's value.", "zero_point_term_to_add_eV": {"r²SCAN+rVV10": -0.02}}, {"quantity": "largest rise", "definition": "Each method's own largest rise from one state to a later one, between the reactants and the products, among the states that it calculated. In r²SCAN+rVV10 it's from the surface before the step to the products apart.", "eV": {"r²SCAN+rVV10": 5.26, "rev-vdW-DF2": 5.16, "RPBE": 2.9}, "agreement": "The slab's 2 methods with dispersion span 0.10 eV, or 2% of r²SCAN+rVV10's value.", "zero_point_term_to_add_eV": {"r²SCAN+rVV10": -0.05}}, {"quantity": "reaction energy", "definition": "The energy of the products apart less that of the surface before the step. It's negative where the step releases energy. The surface after is the lowest of 3 relaxed forms.", "eV": {"r²SCAN+rVV10": 5.26, "rev-vdW-DF2": 5.16, "RPBE": 2.9}, "agreement": "The slab's 2 methods with dispersion agree on the sign, and span 0.10 eV, or 2% of r²SCAN+rVV10's value. RPBE, without dispersion, has the same sign as r²SCAN+rVV10.", "zero_point_term_to_add_eV": {"r²SCAN+rVV10": -0.05}}, {"quantity": "reaction energy before anything leaves", "definition": "The energy of the path's end less that of the surface before the step. The path's end may not be the adsorbed product's lowest form.", "eV": {"r²SCAN+rVV10": 0.25, "rev-vdW-DF2": 0.29, "RPBE": 0.31}, "agreement": "The slab's 2 methods with dispersion agree on the sign, and span 0.04 eV, or 16% of r²SCAN+rVV10's value. RPBE, without dispersion, has the same sign as r²SCAN+rVV10.", "zero_point_term_to_add_eV": {"r²SCAN+rVV10": 0.0}}, {"quantity": "desorption energy of what leaves", "definition": "The energy of the products apart less that of the path's end. It includes the surface's relaxation afterwards, and no barrier to it was searched for. The path's end may not be the adsorbed product's lowest form.", "eV": {"r²SCAN+rVV10": 5.01, "rev-vdW-DF2": 4.87, "RPBE": 2.6}, "agreement": "The slab's 2 methods with dispersion agree on the sign, and span 0.14 eV, or 3% of r²SCAN+rVV10's value. RPBE, without dispersion, has the same sign as r²SCAN+rVV10.", "zero_point_term_to_add_eV": {"r²SCAN+rVV10": -0.05}}, {"quantity": "reaction energy to the lowest adsorbed product found", "definition": "The energy of the lowest adsorbed product found, less that of the surface before the step. It came from a later check, which compared the minima that DFT had already met with any new ones that a learned potential proposed and DFT relaxed. No path to it is given. In it the adatom is on 4 terrace atoms, and has Cl at 2.29 Å (clear of the terrace), Cl at 2.40 Å (on 1 terrace atom), Cl at 2.40 Å (on 1 terrace atom) and Cl at 2.41 Å (on 1 terrace atom).", "eV": {"r²SCAN+rVV10": -0.11, "rev-vdW-DF2": -0.07, "RPBE": -0.01}, "agreement": "The slab's 2 methods with dispersion agree on the sign, and span 0.04 eV, or 36% of r²SCAN+rVV10's value."}, {"quantity": "desorption energy from the lowest adsorbed product found", "definition": "The energy of the products apart less that of this adsorbed product. No barrier to it was searched for.", "eV": {"r²SCAN+rVV10": 5.37, "rev-vdW-DF2": 5.23, "RPBE": 2.92}, "agreement": "The slab's 2 methods with dispersion agree on the sign, and span 0.14 eV, or 3% of r²SCAN+rVV10's value. RPBE, without dispersion, has the same sign as r²SCAN+rVV10."}], "rate_constants": {"about": "log₁₀ of rates in s⁻¹ over one saddle at one site, by harmonic transition-state theory. Each takes its method's energies, and r²SCAN+rVV10's quantum vibrations of the atoms that the zero-point terms cover, with those under 50 cm⁻¹ raised to that. The spread is that of the methods with dispersion. It isn't the whole error, since tunnelling, other paths, anharmonic motion and the other atoms' entropy are left out. None is given where a barrier is too low for the theory, or from a molecule that the method binds by under 3kT. They haven't been checked against measurements, and aren't rates of growth or etching.", "tables": [{"of": "From the surface before the step over saddle 3. The products lie above this saddle, so the whole step can be far slower.", "rates": [{"celsius": 25, "log10_per_second": {"r²SCAN+rVV10": 4.5, "rev-vdW-DF2": 4.1, "RPBE": 3.3}, "spread_in_decades": 0.4}, {"celsius": 250, "log10_per_second": {"r²SCAN+rVV10": 8.1, "rev-vdW-DF2": 7.8, "RPBE": 7.3}, "spread_in_decades": 0.3}, {"celsius": 600, "log10_per_second": {"r²SCAN+rVV10": 9.9, "rev-vdW-DF2": 9.8, "RPBE": 9.5}, "spread_in_decades": 0.1}]}, {"of": "Backwards from the path's end over saddle 3.", "rates": [{"celsius": 25, "log10_per_second": {"r²SCAN+rVV10": 8.9, "rev-vdW-DF2": 9.0, "RPBE": 8.5}, "spread_in_decades": 0.1}, {"celsius": 250, "log10_per_second": {"r²SCAN+rVV10": 10.6, "rev-vdW-DF2": 10.7, "RPBE": 10.4}, "spread_in_decades": 0.1}, {"celsius": 600, "log10_per_second": {"r²SCAN+rVV10": 11.5, "rev-vdW-DF2": 11.5, "RPBE": 11.4}, "spread_in_decades": 0.0}]}]}, "notes": ["In the surface after the step the other adsorbed Cl atoms are in the lowest arrangement that was relaxed for this record, so the energies to the gas include their rearranging."], "states": {"about": "All of these are r²SCAN+rVV10's, unless a key names another method. An atom's number is its place in the cell, and a bonded neighbour is any atom within about 1.3 times the sum of the covalent radii, which at a saddle can be a mere contact. Energies count from the surface before the step, with any arriving gas far away. An imaginary wavenumber is from DFT's curvature along a direction that the optimiser's model gave, so its size is a lower limit. Atoms' moments are Hirshfeld's. Where a molecule has no bound empty level, its LUMO is a state of its box. A d band's centre is taken from 10 eV below the Fermi level to 5 eV above. The dipole is the whole cell's, and is positive where its positive end is on top.", "in_order": [{"state": "the surface before the step", "is": "a minimum", "energy_eV": 0.0, "lengths_Å": {"W65–Cl69": 4.26, "W59–Cl69": 2.52, "W63–Cl69": 4.05, "W64–Cl69": 3.37}, "bonded_neighbours_Å": {"W59": "Cl69 2.52, 10 W at 2.63 to 3.22", "W63": "Cl72 2.47, 10 W at 2.65 to 3.18", "W64": "11 W at 2.67 to 3.19", "W65": "Cl66 2.36, Cl67 2.37, Cl68 2.38, W49 2.52, W64 2.71, W52 2.92, W61 2.94", "Cl69": "W60 2.49, W59 2.52"}, "bader_charges_e": {"W59": 0.21, "W63": 0.19, "W64": 0.05, "W65": 0.9, "Cl69": -0.6}, "work_function_eV": 5.26, "d_band_centres_from_the_fermi_level_eV": {"W59": -0.32, "W63": -0.34, "W64": -0.34, "W65": -0.22}, "dipole_e_Å": -0.11}, {"state": "the path's start", "is": "a minimum", "energy_eV": 0.0, "lengths_Å": {"W65–Cl69": 4.26, "W59–Cl69": 2.52, "W63–Cl69": 4.05, "W64–Cl69": 3.37}}, {"state": "saddle 1", "is": "a saddle", "energy_eV": 0.12, "lengths_Å": {"W65–Cl69": 3.74, "W59–Cl69": 2.53, "W63–Cl69": 3.64, "W64–Cl69": 2.71}, "angles_deg": {"W59–Cl69–W65": 118, "W63–Cl69–W65": 77, "W64–Cl69–W65": 47}, "imaginary_wavenumber_per_cm": 61, "bonded_neighbours_Å": {"W59": "Cl69 2.53, 10 W at 2.62 to 3.18", "W63": "Cl72 2.48, 10 W at 2.66 to 3.15", "W64": "11 W at 2.67 to 3.23, Cl69 2.71", "W65": "Cl66 2.34, Cl67 2.37, Cl68 2.38, W49 2.48, W64 2.76, W52 2.92, W61 2.97", "Cl69": "W60 2.46, W59 2.53, W64 2.71"}, "bader_charges_e": {"W59": 0.17, "W63": 0.21, "W64": 0.12, "W65": 0.93, "Cl69": -0.61}, "work_function_eV": 5.08, "dipole_e_Å": 0.0}, {"state": "intermediate 1", "is": "a minimum", "energy_eV": 0.09, "lengths_Å": {"W65–Cl69": 3.7, "W59–Cl69": 2.53, "W63–Cl69": 3.59, "W64–Cl69": 2.67}, "other_bonds_since_the_reactants": "W55–Cl70 formed, and W51–Cl73 parted"}, {"state": "saddle 2", "is": "a saddle", "energy_eV": 0.31, "lengths_Å": {"W65–Cl69": 3.63, "W59–Cl69": 2.47, "W63–Cl69": 2.96, "W64–Cl69": 2.58}, "angles_deg": {"W59–Cl69–W65": 129, "W63–Cl69–W65": 87, "W64–Cl69–W65": 50}, "imaginary_wavenumber_per_cm": 103, "bonded_neighbours_Å": {"W59": "Cl69 2.47, 10 W at 2.59 to 3.22", "W63": "Cl72 2.50, Cl69 2.96, 10 W at 2.69 to 3.17", "W64": "Cl69 2.58, 11 W at 2.65 to 3.22", "W65": "Cl66 2.34, Cl68 2.38, Cl67 2.40, W49 2.46, W64 2.77, W52 2.94, W61 2.97", "Cl69": "W59 2.47, W64 2.58, W60 2.86, W63 2.96"}, "bader_charges_e": {"W59": 0.15, "W63": 0.23, "W64": 0.12, "W65": 0.93, "Cl69": -0.6}, "work_function_eV": 4.97, "dipole_e_Å": 0.07, "other_bonds_since_the_reactants": "W55–Cl70 and W60–Cl73 formed, and W51–Cl73 parted"}, {"state": "intermediate 2", "is": "a minimum", "energy_eV": 0.06, "lengths_Å": {"W65–Cl69": 3.69, "W59–Cl69": 2.51, "W63–Cl69": 2.53, "W64–Cl69": 2.68}, "bonded_neighbours_Å": {"W59": "Cl69 2.51, 10 W at 2.64 to 3.15", "W63": "Cl69 2.53, Cl72 2.57, 10 W at 2.69 to 3.18", "W64": "11 W at 2.64 to 3.23, Cl69 2.68", "W65": "Cl66 2.34, Cl68 2.38, Cl67 2.40, W49 2.47, W64 2.77, W61 2.94, W52 2.96", "Cl69": "W59 2.51, W63 2.53, W64 2.68"}, "bader_charges_e": {"W59": 0.19, "W63": 0.31, "W64": 0.13, "W65": 0.93, "Cl69": -0.61}, "work_function_eV": 5.0, "dipole_e_Å": 0.05, "other_bonds_since_the_reactants": "W55–Cl70 and W60–Cl73 formed, and W51–Cl73 and W60–Cl69 parted"}, {"state": "saddle 3", "is": "a saddle", "energy_eV": 0.49, "lengths_Å": {"W65–Cl69": 2.86, "W59–Cl69": 3.13, "W63–Cl69": 2.67, "W64–Cl69": 2.49}, "angles_deg": {"W59–Cl69–W65": 128, "W63–Cl69–W65": 106, "W64–Cl69–W65": 62}, "imaginary_wavenumber_per_cm": 125, "bonded_neighbours_Å": {"W59": "10 W at 2.62 to 3.15", "W63": "Cl72 2.54, Cl69 2.67, 10 W at 2.70 to 3.18", "W64": "Cl69 2.49, 11 W at 2.66 to 3.23", "W65": "Cl66 2.31, Cl67 2.39, Cl68 2.39, Cl69 2.86, W49 2.54, W64 2.79, W52 2.95, W61 3.02", "Cl69": "W64 2.49, W63 2.67, W65 2.86"}, "bader_charges_e": {"W59": 0.07, "W63": 0.29, "W64": 0.16, "W65": 0.99, "Cl69": -0.61}, "work_function_eV": 4.71, "dipole_e_Å": 0.24, "other_bonds_since_the_reactants": "W55–Cl70 and W60–Cl73 formed, and W51–Cl73 and W60–Cl69 parted"}, {"state": "the path's end", "is": "a minimum", "energy_eV": 0.25, "lengths_Å": {"W65–Cl69": 2.42, "W59–Cl69": 3.72, "W63–Cl69": 3.51, "W64–Cl69": 2.47}, "bonded_neighbours_Å": {"W59": "10 W at 2.61 to 3.15", "W63": "Cl72 2.50, 10 W at 2.66 to 3.18", "W64": "Cl69 2.47, 11 W at 2.68 to 3.25", "W65": "Cl66 2.29, Cl68 2.40, Cl67 2.41, Cl69 2.42, W49 2.56, W64 2.91, W52 3.00, W61 3.09", "Cl69": "W65 2.42, W64 2.47"}, "bader_charges_e": {"W59": 0.03, "W63": 0.2, "W64": 0.23, "W65": 1.12, "Cl69": -0.58}, "moments_muB": {"cell": 0.22, "W59": 0.0, "W63": 0.0, "W64": -0.02, "W65": 0.25, "Cl69": 0.01}, "work_function_eV": 4.68, "dipole_e_Å": 0.26, "other_bonds_since_the_reactants": "W55–Cl70 and W60–Cl73 formed, and W51–Cl73 and W60–Cl69 parted"}, {"state": "the surface after the step", "is": "a minimum", "bonded_neighbours_Å": {"W59": "Cl70 2.58, 10 W at 2.66 to 3.16", "W63": "Cl70 2.48, 10 W at 2.63 to 3.19", "W64": "Cl70 2.59, 10 W at 2.64 to 3.22"}, "bader_charges_e": {"W59": 0.15, "W63": 0.18, "W64": 0.11}, "work_function_eV": 4.41, "dipole_e_Å": 0.43}, {"state": "the leaving gas", "is": "a molecule of WCl₄", "lengths_Å": {"W65–Cl69": 2.24}, "bonded_neighbours_Å": {"W65": "Cl69 2.24, Cl66 2.24, Cl67 2.24, Cl68 2.24", "Cl69": "W65 2.24"}, "bader_charges_e": {"W65": 1.96, "Cl69": -0.49}, "moments_muB": {"molecule": 2.0, "W65": 1.46, "Cl66": 0.14, "Cl67": 0.14, "Cl68": 0.14}, "homo_lumo_gap_eV": {"r²SCAN+rVV10": 1.93}}]}, "structures": {"about": "Positions in Å of the reacting groups and the atoms that hold them, with the vacuum along +z. The minima and saddles are r²SCAN+rVV10's. The slab is periodic in its plane, so two bonded atoms may be printed a cell apart.", "the path's start": "W49 3.67 5.18 12.64; W52 4.50 2.60 12.72; W59 0.05 0.01 12.68; W60 -0.90 2.58 12.66; W61 0.96 5.10 12.76; W63 2.72 0.04 12.62; W64 1.83 2.57 12.64; W65 2.86 3.99 14.71; Cl66 3.48 4.85 16.81; Cl67 4.61 2.46 15.18; Cl68 0.82 5.09 15.22; Cl69 -0.47 1.33 14.77", "saddle 1": "W49 3.68 5.19 12.63; W52 4.50 2.59 12.74; W59 0.04 -0.01 12.65; W60 -0.93 2.61 12.61; W61 0.97 5.10 12.75; W63 2.75 0.00 12.62; W64 1.83 2.55 12.70; W65 2.94 4.07 14.72; Cl66 3.66 5.08 16.71; Cl67 4.65 2.49 15.19; Cl68 0.85 5.07 15.23; Cl69 0.14 1.60 14.60", "saddle 2": "W49 3.69 5.21 12.63; W52 4.55 2.59 12.72; W59 0.05 -0.07 12.59; W60 -0.88 2.56 12.70; W61 0.98 5.10 12.77; W63 2.74 0.01 12.67; W64 1.85 2.60 12.67; W65 3.00 4.09 14.71; Cl66 3.77 5.13 16.66; Cl67 4.71 2.48 15.19; Cl68 0.91 5.10 15.26; Cl69 0.81 1.20 14.57", "saddle 3": "W49 3.67 5.16 12.65; W52 4.57 2.58 12.70; W59 0.04 -0.05 12.59; W60 -0.91 2.57 12.59; W61 0.96 5.08 12.77; W63 2.74 0.02 12.74; W64 1.78 2.54 12.64; W65 2.94 3.94 14.75; Cl66 3.86 5.40 16.29; Cl67 4.75 2.45 15.20; Cl68 0.84 4.95 15.29; Cl69 1.72 1.35 14.83", "the path's end": "W49 3.68 5.17 12.63; W52 4.55 2.58 12.73; W59 0.04 -0.05 12.59; W60 -0.89 2.56 12.61; W61 0.99 5.12 12.77; W63 2.71 0.00 12.63; W64 1.79 2.52 12.72; W65 3.03 4.07 14.85; Cl66 4.15 5.52 16.21; Cl67 4.79 2.46 15.22; Cl68 1.00 5.28 15.29; Cl69 1.58 2.16 15.15"}, "run_times": ["search for an adatom's site with the learned potential PET-MAD and D3(BJ), 2 runs (74 atoms): 319 to 668 s each on 16 vCPUs (AMD EPYC, Intel Xeon).", "r²SCAN+rVV10 relaxation, with the learned potential PET-MAD choosing the steps, 13 runs (69 to 74 atoms): 94 to 322 s each on 16 vCPUs (AMD EPYC, AMD EPYC 9755, Intel Xeon).", "r²SCAN+rVV10 single point, with a search for lower electronic states, 21 runs (69 to 74 atoms): 530 to 2,159 s each on 16 vCPUs (AMD EPYC, AMD EPYC 9755, Intel Xeon).", "r²SCAN+rVV10 relaxations of a molecule in the DFT code, from several shapes and spins (5 atoms): 630 s on 8 vCPUs (AMD EPYC).", "starts for a second search with the learned potential PET-MAD and D3(BJ), 2 runs (74 atoms): 129 to 294 s each on 8 vCPUs (AMD EPYC, Intel Xeon).", "searches for saddles and their ends with a learned potential, and not DFT, 7 runs (74 atoms): 17 to 76 s each on one shared H100.", "single points on a second search's paths with the learned potential PET-MAD and D3(BJ), 2 runs (74 atoms): 53 s each on 4 vCPUs (Intel Xeon).", "search for the step's paths with the learned potential PET-MAD and D3(BJ), 2 runs (74 atoms): 827 to 1,948 s each on 16 vCPUs (AMD EPYC, Intel Xeon).", "r²SCAN+rVV10 search for saddles and their ends in the DFT code, with the learned potential PET-MAD choosing the steps, 2 runs (74 atoms): 4,248 to 13,094 s each on 16 vCPUs (AMD EPYC, AMD EPYC 9755).", "relaxations with the learned potential PET-MAD and D3(BJ) (69 atoms): 231 s on 8 vCPUs (AMD EPYC).", "r²SCAN+rVV10 relaxation of a molecule in the DFT code, with the learned potential PET-MAD choosing the steps, 2 runs (5 atoms): 45 to 103 s each on 8 vCPUs (AMD EPYC, Intel Xeon).", "r²SCAN+rVV10 single point of a molecule in the DFT code, with a search for lower electronic states, 2 runs (5 atoms): 28 to 51 s each on 8 vCPUs (AMD EPYC, Intel Xeon).", "rev-vdW-DF2 single point of a molecule in the DFT code, with a search for lower electronic states (5 atoms): 42 s on 8 vCPUs (Intel Xeon).", "RPBE single point of a molecule in the DFT code, with a search for lower electronic states (5 atoms): 23 s on 8 vCPUs (Intel Xeon).", "rev-vdW-DF2 single point, with a search for lower electronic states, 2 runs (74 atoms): 611 to 672 s each on 16 vCPUs (AMD EPYC 9755).", "RPBE single point, with a search for lower electronic states, 2 runs (74 atoms): 526 to 726 s each on 16 vCPUs (AMD EPYC 9755).", "rev-vdW-DF2 single points on 3 structures in the DFT code, with a search for lower electronic states (74 atoms): 463 s on 32 vCPUs (AMD EPYC).", "RPBE single points on 3 structures in the DFT code, with a search for lower electronic states (74 atoms): 715 s on 32 vCPUs (Intel Xeon 6975P-C).", "r²SCAN+rVV10 force constants by finite differences in the DFT code, 8 runs (69 to 74 atoms): 667 to 3,522 s each on 16 vCPUs (AMD EPYC, AMD EPYC 9755, Intel Xeon).", "r²SCAN+rVV10 force constants by finite differences in the DFT code (5 atoms): 320 s on 8 vCPUs (Intel Xeon).", "search for paths from an adatom's other sides with the learned potential PET-MAD and D3(BJ) (74 atoms): 1,093 s on 16 vCPUs (AMD EPYC).", "rev-vdW-DF2 single point, with a search for lower electronic states (74 atoms): 277 s on 32 vCPUs (AMD EPYC 9755).", "RPBE single point, with a search for lower electronic states (74 atoms): 214 s on 32 vCPUs (Intel Xeon 6975P-C).", "relaxations with a learned potential, and not DFT (74 atoms): 1 s on one shared H100.", "r²SCAN+rVV10 rough relaxation of a proposed saddle across its mode in the DFT code, with the learned potential PET-MAD choosing the steps, 4 runs (74 atoms): 187 to 285 s each on 16 vCPUs (AMD EPYC 9755).", "r²SCAN+rVV10 rough relaxation of a proposed minimum in the DFT code, with the learned potential PET-MAD choosing the steps, 3 runs (74 atoms): 158 to 204 s each on 16 vCPUs (AMD EPYC 9755).", "rev-vdW-DF2 single points on 4 structures in the DFT code, with a search for lower electronic states (74 atoms): 1,306 s on 32 vCPUs (AMD EPYC 9755).", "RPBE single points on 4 structures in the DFT code, with a search for lower electronic states (74 atoms): 1,308 s on 32 vCPUs (AMD EPYC 9755)."]}